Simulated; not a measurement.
{"formula": "Sc2AuSe", "space_group": "R-3m", "property": "electric field gradients and quadrupole couplings", "method": {"name": "r²SCAN", "program": "dft", "known_error": "These runs use's own PAW data, which differ from the ground state's."}, "notes": ["The gradients are for atoms at rest. Vzz is the tensor's principal value of largest size. A coupling is the size of eQVzz/h, for the isotope's tabulated quadrupole moment Q (Stone, IAEA, INDC(NDS)-0833, 2021).", "Spin–orbit coupling is left out, which can move the gradients at and beside Au. In our tests it moved some heavy elements' by next to nothing, and Bi's in Bi₂Se₃ by over half."], "caution": "Some of these results are doubtful; see the notes after them.", "values": {"sites": {"Sc": {"Vzz_1e21_V_per_m2": 0.09, "asymmetry": 0.0, "isotope": "45Sc", "quadrupole_coupling_size_MHz": 0.463, "highest_NQR_line_MHz": 0.099}, "Au": {"Vzz_1e21_V_per_m2": -39.8, "asymmetry": 0.0, "Vzz_axis": "along c", "isotope": "197Au", "quadrupole_coupling_size_MHz": 526, "highest_NQR_line_MHz": 263}, "Se": {"Vzz_1e21_V_per_m2": 2.01, "asymmetry": 0.0}}}, "structure": {"cell": {"a": 3.727, "c": 20.974}, "sites": [["Sc", "6c", 0, 0, 0.2486], ["Au", "3a", 0, 0, 0], ["Se", "3b", 0, 0, 0.5]], "relaxed_in": "r²SCAN", "starting_structure": "a calculated one from the Alexandria database"}, "ground_state": {"method": "r²SCAN", "program": "dft", "energy_above_hull_meV_per_atom": 82, "magnetic_order": "none"}, "notes_on_the_results": {"notes": ["By Löwdin's projections in the DFT code, Au's d orbitals hold 9.58 electrons, and dxy + dx²−y² − (dxz + dyz)/2 − dz² is +0.03, with z along the axis of Vzz. These counts move charge from anions to cations, so they compare only between sites with like neighbours, and to about 0.03 electron. A positive imbalance makes Vzz more positive, but uneven p orbitals, which aren't counted, often outweigh it.", "The gradient at Au is less sure than the known error says. Those of linear gold(I) were 11 to 38% too small, and those of square-planar gold(III) up to 1.9 mm/s off, most of all where the measured one is near zero.", "At Sc and Se, a coarser mesh of k-points may change the gradient by up to a quarter, or by 0.04 × 10²¹ V/m² where it is small."]}, "run_times": {"this_property": ["r²SCAN single point with electric field gradients (4 atoms, 13,500 k-points): 1.8 min on 4 vCPUs (Intel Xeon).", "r²SCAN single point with electric field gradients on a coarser k-mesh as a check (4 atoms, 5,324 k-points): 61 s on 4 vCPUs (Intel Xeon).", "r²SCAN single point (4 atoms, 2,916 k-points): 34 s on 4 vCPUs (Intel Xeon).", "Together these used 14 vCPU-minutes."]}}